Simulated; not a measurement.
{"material": "amorphous SiO₂/largely crystalline HfO₂ with an oxide layer of 50% Ag and 50% V", "family": "dipole layers between amorphous silica and largely crystalline hafnia", "design": {"dopant": "Ag", "codopant": "V", "share": 50}, "added_cations_1e14_per_cm2": {"Ag": 3.63, "V": 3.63}, "method": "Learned potentials made this structure. NEP89 quenched the two films, and PET-MAD relaxed them, and then, with every mass set to 25 u, melted the middle of the stack at 5000 K, held it at 3200 K for 4.5 ps, cooled it to 1400 K in 9 ps and then to 100 K, and relaxed it. r²SCAN at 500 eV (PAW, Γ point, dipole correction) then relaxed it for up to 12 steps, towards 0.12 eV/Å. Atoms tagged 0 stayed where the potentials put them, and those tagged 2 moved as one body. The undoped stacks' and crystalline oxides' values were calculated beforehand in the DFT code, with the same PAW files. A threshold shift is the vacuum step of a blank, which is the same stack with a layer of HfO₂, less this stack's.", "check_against_measurements": "This method missed its check: for six elements, differences between mean shifts were 0.32 V off, where 0.25 was allowed and predicting no change gives 0.44. That supports a large change's direction, and not its size. The other quantities are unchecked. No measured shift was compared for Ag. No measured shift was compared for V.", "limits": "There is no silicon channel, gate metal or fixed charge, and the layer was put at the interface by hand. The potentials have no explicit long-range electrostatics. PET-MAD's energies favour large dipoles more than r²SCAN's do, so it probably exaggerates differences between layers. The slab's free faces can set its gap. The melt's height is fixed by an assumed volume for each oxide, which the added thickness mostly repeats.", "note": "This is one small glass. Its step scatters from glass to glass by 0.6 to 1.2 V, depending on the layer, so only the mean of many is a prediction. A state's shares are as the DFT code divides it among the atoms, and another division would give other shares.", "zero_of_the_shifts": "The blank only adds HfO₂ to HfO₂, which should shift nothing, yet its vacuum step lies 0.26 ± 0.05 V from that of the stack with no layer, for an unknown cause. So the zero of these shifts is unsure by about that much, and those from the blank were mostly more negative than the measured ones.", "threshold_shift_of_all_cells_V": {"mean": -0.588, "standard_error": 0.077, "cells": 123, "mean_from_the_stack_with_no_layer": -0.32}, "r2SCAN": {"vacuum_step_hafnia_less_silica_eV": -1.983, "slab_gap_eV": 0.768, "highest_filled_state_shares": {"O": 0.62, "Si": 0.03, "Hf": 0.0, "V": 0.01, "Ag": 0.34}, "lowest_empty_state_shares": {"O": 0.26, "Si": 0.0, "Hf": 0.03, "V": 0.71, "Ag": 0.0}, "threshold_shift_V": 0.059, "largest_force_left_eV_per_angstrom": 0.074, "dopants": {"Ag": {"effective_coordination_number": 3.23, "oxygen_bond_angstrom": 2.281, "share_of_its_oxygens_on_Si": 0.5, "share_of_its_oxygens_on_Hf": 0.42}, "V": {"effective_coordination_number": 3.84, "oxygen_bond_angstrom": 1.709, "share_of_its_oxygens_on_Si": 0.25, "share_of_its_oxygens_on_Hf": 0.56}}, "Si_O_Si_bridges": 40, "oxygens_on_one_Si": 16, "O_O_bonds": 0}, "structure_from_the_learned_potentials": {"cell_angstrom": [10.5, 10.5, 29.0], "elements": "O O O O O Si O Si O O O O Si O Si O Si O Si O O O O Si O Si Si Si O Si O O O Si O Si Si O Si Si O O Si O O Si O Si O O O O O O O Si Si O O O O Si O O O O O O Si O O Si O O O O Hf O Hf Hf Hf Hf O O O O O O O Hf O O O O O O Hf O Hf Hf O O O O O O Hf O O O O Hf O Hf O O O Hf O Hf O O O O Hf O O O O O Hf Hf Hf O O Hf Hf O O Hf O Hf Hf Hf O O V O Ag Ag O O O V Ag O V O O V Ag O O O", "tags": "11101000101010011001111111101001000111111101001000110011101000000100001011211122222121222121112122121111212211212121222222112212221211111211211211111111111111111111", "positions_angstrom": [[3.11, 0.67, 12.04], [2.541, 7.489, 9.535], [5.106, 7.273, 10.001], [7.817, 4.798, 7.847], [0.012, 3.991, 12.13], [1.522, 1.25, 6.096], [5.402, 3.393, 7.59], [4.64, 0.647, 6.228], [8.39, 0.289, 13.963], [2.52, 8.545, 5.276], [4.002, 4.41, 9.659], [1.077, 5.396, 6.577], [3.579, 10.137, 10.906], [9.558, 6.74, 7.808], [8.636, 4.002, 6.691], [9.439, 0.996, 9.073], [0.39, 7.319, 15.907], [3.071, 0.876, 5.982], [10.462, 2.067, 8.45], [6.884, 10.253, 15.939], [3.358, 5.974, 11.582], [6.574, 9.241, 8.898], [0.659, 3.351, 14.868], [9.967, 3.833, 10.629], [0.158, 1.07, 12.721], [9.322, 0.188, 12.647], [5.881, 0.213, 9.075], [1.106, 8.886, 5.994], [9.553, 9.063, 12.408], [4.436, 5.568, 5.595], [0.708, 10.421, 5.534], [0.505, 2.965, 9.704], [4.964, 9.688, 5.594], [10.241, 6.297, 6.389], [1.336, 2.779, 5.491], [7.049, 0.826, 14.708], [3.647, 7.262, 10.692], [6.928, 1.393, 9.32], [3.862, 4.38, 11.324], [8.3, 1.493, 10.127], [3.565, 8.645, 11.591], [9.613, 5.23, 9.9], [2.011, 4.146, 6.123], [8.548, 3.018, 10.593], [1.316, 8.785, 7.62], [4.153, 4.334, 8.075], [2.636, 3.501, 11.909], [5.995, 3.208, 6.066], [0.04, 7.7, 5.611], [4.352, 5.691, 7.216], [7.568, 6.82, 9.454], [8.619, 6.379, 12.287], [7.597, 3.036, 5.96], [9.241, 5.176, 5.722], [2.757, 10.074, 9.496], [0.195, 4.216, 16.164], [6.553, 7.958, 9.898], [9.753, 3.099, 7.432], [6.993, 8.43, 11.406], [5.626, 4.54, 5.201], [3.855, 8.33, 7.515], [4.02, 8.399, 5.886], [4.667, 7.1, 5.149], [5.421, 1.825, 5.462], [1.115, 1.322, 7.641], [5.053, 0.082, 10.456], [2.792, 3.655, 7.476], [5.012, 0.698, 7.812], [2.661, 8.774, 8.538], [3.067, 4.83, 5.081], [5.22, 3.98, 12.007], [8.626, 5.834, 8.777], [0.546, 7.858, 14.417], [7.3, 2.867, 18.066], [2.244, 2.039, 23.917], [5.908, 7.205, 16.472], [2.411, 6.836, 18.381], [4.133, 8.17, 18.281], [7.494, 8.437, 23.49], [2.242, 5.851, 22.395], [0.493, 8.438, 23.493], [0.494, 3.187, 23.493], [7.494, 6.964, 22.102], [3.596, 0.501, 18.185], [0.493, 9.689, 21.908], [2.411, 2.949, 19.439], [0.494, 1.716, 22.103], [5.744, 7.292, 23.917], [0.494, 4.438, 21.91], [9.087, 6.764, 18.56], [9.241, 9.731, 23.864], [0.81, 0.555, 18.318], [2.279, 5.538, 20.181], [1.253, 8.067, 17.084], [9.242, 2.039, 23.916], [9.149, 0.255, 20.263], [3.994, 8.437, 23.494], [7.492, 1.714, 22.102], [5.749, 6.884, 18.692], [5.743, 5.85, 22.395], [9.154, 5.61, 20.229], [5.485, 4.602, 15.858], [2.306, 0.392, 20.314], [0.443, 6.059, 18.485], [2.243, 7.29, 23.919], [9.439, 8.337, 19.702], [5.742, 0.601, 22.392], [9.243, 7.29, 23.918], [5.791, 0.265, 20.14], [2.094, 8.439, 19.699], [3.991, 4.437, 21.911], [0.413, 9.64, 19.831], [7.493, 9.688, 21.907], [1.31, 2.671, 13.138], [3.991, 9.687, 21.909], [5.671, 3.094, 20.026], [2.241, 9.732, 23.867], [2.242, 0.602, 22.393], [0.494, 6.965, 22.104], [9.243, 0.602, 22.391], [5.743, 2.041, 23.917], [5.742, 4.482, 23.869], [5.782, 8.296, 20.161], [9.377, 3.151, 19.843], [7.493, 3.186, 23.493], [3.993, 1.715, 22.104], [9.087, 4.458, 16.2], [3.993, 6.963, 22.106], [7.491, 4.438, 21.91], [2.24, 4.482, 23.87], [7.524, 3.947, 19.747], [9.243, 5.851, 22.394], [7.447, 9.64, 19.88], [7.544, 7.977, 14.144], [0.714, 3.651, 17.598], [4.116, 9.52, 19.786], [4.139, 4.23, 19.887], [9.243, 4.48, 23.866], [4.161, 5.57, 18.387], [7.447, 8.393, 16.078], [5.744, 9.732, 23.866], [0.447, 4.275, 19.585], [7.26, 3.793, 16.428], [3.993, 3.186, 23.494], [5.694, 0.829, 13.783], [8.333, 0.566, 11.421], [4.71, 6.13, 15.592], [7.398, 5.569, 18.246], [6.914, 5.085, 12.213], [2.644, 7.621, 13.729], [3.212, 6.487, 16.303], [2.989, 1.965, 14.329], [0.741, 5.731, 15.854], [2.252, 1.309, 18.809], [3.121, 9.238, 16.383], [7.303, 2.316, 15.177], [8.203, 7.942, 12.569], [9.305, 7.527, 16.499], [4.681, 6.58, 14.03], [3.922, 0.756, 13.663], [0.355, 5.989, 13.131], [5.767, 5.627, 20.312], [7.42, 8.338, 18.208], [3.53, 9.854, 14.402]]}, "structure_after_r2SCAN": {"cell_angstrom": [10.5, 10.5, 29.0], "elements": "O O O O O Si O Si O O O O Si O Si O Si O Si O O O O Si O Si Si Si O Si O O O Si O Si Si O Si Si O O Si O O Si O Si O O O O O O O Si Si O O O O Si O O O O O O Si O O Si O O O O Hf O Hf Hf Hf Hf O O O O O O O Hf O O O O O O Hf O Hf Hf O O O O O O Hf O O O O Hf O Hf O O O Hf O Hf O O O O Hf O O O O O Hf Hf Hf O O Hf Hf O O Hf O Hf Hf Hf O O V O Ag Ag O O O V Ag O V O O V Ag O O O", "tags": "11101000101010011001111111101001000111111101001000110011101000000100001011211122222121222121112122121111212211212121222222112212221211111211211211111111111111111111", "positions_angstrom": [[3.11, 0.654, 12.06], [2.554, 7.488, 9.539], [5.125, 7.297, 10.021], [7.817, 4.798, 7.847], [0.049, 4.04, 12.128], [1.522, 1.25, 6.096], [5.402, 3.393, 7.59], [4.64, 0.647, 6.228], [8.368, 0.426, 14.009], [2.52, 8.545, 5.276], [4.0, 4.409, 9.662], [1.077, 5.396, 6.577], [3.576, 10.135, 10.909], [9.558, 6.74, 7.808], [8.636, 4.002, 6.691], [9.432, 1.009, 9.083], [0.35, 7.404, 16.014], [3.071, 0.876, 5.982], [10.462, 2.067, 8.45], [6.84, 10.28, 15.958], [3.376, 5.987, 11.589], [6.596, 9.262, 8.921], [0.697, 3.465, 14.903], [9.989, 3.847, 10.632], [0.152, 1.141, 12.779], [9.31, 0.262, 12.707], [5.884, 0.229, 9.082], [1.106, 8.886, 5.994], [9.534, 9.126, 12.533], [4.436, 5.568, 5.595], [0.708, 10.421, 5.534], [0.511, 2.969, 9.703], [4.964, 9.688, 5.594], [10.241, 6.297, 6.389], [1.336, 2.779, 5.491], [7.0, 0.88, 14.754], [3.659, 7.272, 10.697], [6.922, 1.414, 9.354], [3.895, 4.406, 11.331], [8.304, 1.505, 10.147], [3.569, 8.649, 11.602], [9.608, 5.234, 9.905], [2.011, 4.146, 6.123], [8.574, 3.024, 10.628], [1.316, 8.785, 7.62], [4.153, 4.334, 8.075], [2.696, 3.512, 11.96], [5.995, 3.208, 6.066], [0.04, 7.7, 5.611], [4.352, 5.691, 7.216], [7.58, 6.83, 9.466], [8.694, 6.449, 12.347], [7.597, 3.036, 5.96], [9.241, 5.176, 5.722], [2.746, 10.07, 9.505], [0.152, 4.289, 16.201], [6.575, 7.976, 9.918], [9.753, 3.099, 7.432], [7.02, 8.445, 11.431], [5.626, 4.54, 5.201], [3.855, 8.33, 7.515], [4.02, 8.399, 5.886], [4.667, 7.1, 5.149], [5.421, 1.825, 5.462], [1.115, 1.322, 7.641], [5.043, 0.086, 10.454], [2.792, 3.655, 7.476], [5.012, 0.698, 7.812], [2.661, 8.774, 8.538], [3.067, 4.83, 5.081], [5.287, 4.056, 11.976], [8.626, 5.834, 8.777], [0.54, 7.965, 14.536], [7.308, 2.954, 18.165], [2.231, 2.076, 24.023], [5.843, 7.273, 16.55], [2.383, 6.903, 18.494], [4.103, 8.234, 18.396], [7.481, 8.474, 23.596], [2.229, 5.887, 22.501], [0.48, 8.475, 23.599], [0.481, 3.223, 23.598], [7.481, 7.0, 22.208], [3.595, 0.564, 18.289], [0.48, 9.725, 22.014], [2.386, 3.012, 19.5], [0.481, 1.752, 22.209], [5.732, 7.329, 24.022], [0.481, 4.475, 22.016], [9.062, 6.835, 18.65], [9.228, 9.768, 23.97], [0.813, 0.605, 18.422], [2.255, 5.578, 20.29], [1.19, 8.145, 17.225], [9.23, 2.076, 24.022], [9.141, 0.305, 20.373], [3.981, 8.473, 23.6], [7.48, 1.751, 22.208], [5.726, 6.944, 18.781], [5.73, 5.887, 22.5], [9.108, 5.683, 20.322], [5.42, 4.663, 16.001], [2.299, 0.459, 20.421], [0.414, 6.12, 18.592], [2.23, 7.327, 24.025], [9.418, 8.404, 19.794], [5.73, 0.638, 22.498], [9.23, 7.327, 24.024], [5.782, 0.315, 20.254], [2.076, 8.493, 19.83], [3.978, 4.473, 22.017], [0.403, 9.69, 19.928], [7.48, 9.724, 22.012], [1.319, 2.742, 13.172], [3.978, 9.723, 22.015], [5.645, 3.152, 20.128], [2.228, 9.768, 23.973], [2.23, 0.638, 22.499], [0.481, 7.002, 22.209], [9.23, 0.639, 22.497], [5.73, 2.078, 24.023], [5.73, 4.519, 23.975], [5.775, 8.347, 20.259], [9.352, 3.228, 19.968], [7.48, 3.223, 23.599], [3.981, 1.751, 22.21], [9.037, 4.484, 16.156], [3.98, 7.0, 22.212], [7.478, 4.474, 22.015], [2.227, 4.518, 23.975], [7.499, 4.025, 19.837], [9.231, 5.888, 22.5], [7.441, 9.699, 19.974], [7.51, 8.001, 14.217], [0.612, 3.723, 17.66], [4.116, 9.577, 19.89], [4.119, 4.286, 19.986], [9.23, 4.517, 23.972], [4.14, 5.634, 18.501], [7.398, 8.433, 16.148], [5.731, 9.769, 23.972], [0.423, 4.324, 19.655], [7.221, 3.852, 16.515], [3.98, 3.223, 23.6], [5.677, 0.871, 13.786], [8.351, 0.579, 11.443], [4.631, 6.176, 15.713], [7.382, 5.641, 18.307], [6.998, 5.146, 12.154], [2.599, 7.727, 13.752], [3.141, 6.555, 16.444], [2.963, 1.97, 14.348], [0.683, 5.816, 15.961], [2.251, 1.357, 18.912], [3.02, 9.285, 16.432], [7.176, 2.358, 15.298], [8.199, 7.988, 12.641], [9.262, 7.583, 16.584], [4.574, 6.584, 14.142], [3.907, 0.769, 13.68], [0.393, 6.044, 13.21], [5.768, 5.68, 20.406], [7.395, 8.402, 18.293], [3.558, 9.872, 14.458]]}, "run_times": ["melt and quench of 2 cells with the learned potential PET-MAD, 64 runs (164 atoms): 2,254 to 5,257 s each on 4 vCPUs (AMD EPYC, Intel Xeon).", "r²SCAN relaxation, 126 runs (164 atoms): 85 to 1,202 s each on 16 vCPUs (AMD EPYC, Intel Xeon).", "HSE06 single point, 4 runs (164 atoms): 884 to 1,703 s each on 16 vCPUs (Intel Xeon)."]}